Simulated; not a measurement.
{"material": "amorphous SiO₂/largely crystalline HfO₂ with an oxide layer of 75% La and 25% Zr", "family": "dipole layers between amorphous silica and largely crystalline hafnia", "design": {"dopant": "La", "codopant": "Zr", "share": 25}, "added_cations_1e14_per_cm2": {"La": 5.44, "Zr": 1.81}, "method": "Learned potentials made this structure. NEP89 quenched the two films, and PET-MAD relaxed them, and then, with every mass set to 25 u, melted the middle of the stack at 5000 K, held it at 3200 K for 4.5 ps, cooled it to 1400 K in 9 ps and then to 100 K, and relaxed it. r²SCAN at 500 eV (PAW, Γ point, dipole correction) then relaxed it for up to 12 steps, towards 0.12 eV/Å. Atoms tagged 0 stayed where the potentials put them, and those tagged 2 moved as one body. The undoped stacks' and crystalline oxides' values were calculated beforehand in the DFT code, with the same PAW files. A threshold shift is the vacuum step of a blank, which is the same stack with a layer of HfO₂, less this stack's.", "check_against_measurements": "This method missed its check: for six elements, differences between mean shifts were 0.32 V off, where 0.25 was allowed and predicting no change gives 0.44. That supports a large change's direction, and not its size. The other quantities are unchecked. No measured shift was compared for Zr.", "limits": "There is no silicon channel, gate metal or fixed charge, and the layer was put at the interface by hand. The potentials have no explicit long-range electrostatics. PET-MAD's energies favour large dipoles more than r²SCAN's do, so it probably exaggerates differences between layers. The slab's free faces can set its gap. The melt's height is fixed by an assumed volume for each oxide, which the added thickness mostly repeats.", "note": "This is one small glass. Its step scatters from glass to glass by 0.6 to 1.2 V, depending on the layer, so only the mean of many is a prediction. A state's shares are as the DFT code divides it among the atoms, and another division would give other shares.", "zero_of_the_shifts": "The blank only adds HfO₂ to HfO₂, which should shift nothing, yet its vacuum step lies 0.26 ± 0.05 V from that of the stack with no layer, for an unknown cause. So the zero of these shifts is unsure by about that much, and those from the blank were mostly more negative than the measured ones.", "threshold_shift_of_all_cells_V": {"mean": -0.582, "standard_error": 0.071, "cells": 128, "mean_from_the_stack_with_no_layer": -0.317}, "r2SCAN": {"vacuum_step_hafnia_less_silica_eV": -0.651, "slab_gap_eV": 4.203, "highest_filled_state_shares": {"O": 0.95, "Si": 0.0, "Hf": 0.04, "Zr": 0.01, "La": 0.0}, "lowest_empty_state_shares": {"O": 0.41, "Si": 0.01, "Hf": 0.53, "Zr": 0.02, "La": 0.04}, "threshold_shift_V": -0.495, "largest_force_left_eV_per_angstrom": 0.072, "dopants": {"La": {"effective_coordination_number": 4.86, "oxygen_bond_angstrom": 2.399, "share_of_its_oxygens_on_Si": 0.48, "share_of_its_oxygens_on_Hf": 0.43}, "Zr": {"effective_coordination_number": 5.88, "oxygen_bond_angstrom": 2.097, "share_of_its_oxygens_on_Si": 0.38, "share_of_its_oxygens_on_Hf": 0.62}}, "Si_O_Si_bridges": 43, "oxygens_on_one_Si": 10, "O_O_bonds": 0}, "structure_from_the_learned_potentials": {"cell_angstrom": [10.5, 10.5, 29.0], "elements": "O O O O O O O O O Si O O Si Si O Si Si Si O O O O O O O Si O O O O O Si O O O O O O O O O O Si Si Si O Si O O O Si O O O Si Si O O Si Si Si O Si O Si Si O O Si O Si Si O Hf O O Hf Hf Hf O O Hf Hf O O O O Hf O O O O Hf Hf Hf Hf Hf O O O O Hf Hf O O O Hf O Hf O O O Hf Hf O O Hf O O Hf O Hf O O O Hf Hf O O O O O O Hf O O O O O O O O O O Zr La O Zr O O La La La O O O La La O O O O O O O", "tags": "011011101101010001010010001001110010000111001101111111010001000001001111211122121221111211221111112221122222122211212222221212211111221222121111111111111111111111111", "positions_angstrom": [[2.528, 2.356, 7.623], [3.079, 8.501, 10.726], [9.334, 0.543, 10.374], [9.384, 2.866, 5.35], [0.437, 2.274, 12.75], [0.72, 4.565, 11.54], [7.9, 1.172, 12.531], [5.701, 1.542, 8.008], [4.504, 1.946, 10.4], [1.853, 8.076, 9.763], [9.777, 0.232, 5.62], [1.063, 6.9, 10.529], [1.121, 2.605, 8.397], [8.314, 1.651, 11.044], [4.651, 5.591, 5.08], [5.046, 5.304, 8.234], [5.757, 1.38, 6.395], [9.868, 9.748, 9.605], [10.267, 6.33, 7.435], [2.333, 2.687, 18.006], [6.161, 8.542, 7.738], [0.676, 4.146, 8.24], [2.898, 1.964, 12.551], [8.3, 8.687, 6.068], [2.06, 7.514, 8.221], [2.782, 2.344, 6.004], [4.3, 10.436, 12.069], [6.246, 7.569, 5.295], [6.214, 5.723, 7.203], [9.276, 8.466, 10.304], [0.995, 9.517, 9.804], [10.434, 5.823, 10.911], [2.756, 3.814, 5.316], [6.211, 10.37, 5.921], [7.063, 1.972, 10.11], [10.495, 1.789, 7.555], [9.468, 9.701, 8.074], [2.093, 6.323, 5.911], [4.251, 1.66, 5.782], [5.538, 8.926, 10.28], [1.097, 2.319, 10.024], [7.24, 7.045, 9.886], [6.706, 8.83, 6.241], [8.045, 3.649, 5.936], [4.483, 8.909, 11.519], [8.17, 7.392, 15.637], [3.29, 5.213, 5.899], [5.44, 2.442, 12.897], [9.204, 3.0, 10.991], [4.822, 6.647, 9.115], [4.374, 1.643, 12.021], [5.535, 3.996, 9.078], [4.794, 7.944, 12.786], [9.304, 6.501, 11.859], [1.117, 7.121, 6.95], [10.006, 0.72, 16.196], [1.428, 1.684, 5.355], [7.371, 4.934, 5.108], [9.78, 4.975, 8.202], [0.291, 2.998, 11.34], [6.162, 5.963, 5.597], [6.855, 2.518, 5.96], [9.676, 9.382, 6.503], [8.59, 4.231, 7.376], [10.389, 1.69, 5.924], [5.972, 7.812, 9.193], [3.717, 4.89, 7.429], [0.492, 8.458, 6.258], [8.458, 0.288, 13.784], [9.452, 5.381, 9.699], [5.677, 2.393, 9.391], [8.249, 7.523, 11.071], [3.435, 9.076, 23.92], [1.78, 1.604, 19.785], [3.434, 2.767, 20.238], [1.726, 8.7, 13.676], [1.686, 2.675, 23.49], [1.687, 7.924, 23.487], [2.821, 1.199, 16.626], [6.938, 6.635, 23.856], [3.134, 5.295, 14.736], [3.435, 5.26, 22.389], [5.186, 7.924, 23.488], [8.319, 3.258, 18.932], [6.925, 5.503, 20.174], [3.163, 9.703, 16.336], [6.905, 8.036, 20.145], [10.44, 0.011, 22.389], [5.146, 8.407, 18.212], [5.019, 5.618, 18.245], [10.434, 3.826, 23.913], [5.185, 9.391, 22.1], [3.394, 9.344, 18.448], [5.055, 1.457, 19.753], [5.225, 7.034, 19.797], [1.655, 6.791, 19.762], [6.81, 4.494, 18.34], [8.874, 1.2, 15.113], [10.437, 6.636, 23.856], [3.438, 1.386, 23.862], [1.687, 4.14, 22.098], [3.514, 4.209, 18.782], [8.521, 5.41, 15.696], [8.688, 9.395, 22.096], [1.688, 1.413, 21.908], [8.69, 6.666, 21.902], [8.686, 2.673, 23.483], [10.437, 9.078, 23.914], [8.852, 1.505, 19.701], [6.933, 3.824, 23.909], [5.183, 1.412, 21.902], [6.937, 1.385, 23.853], [8.587, 7.068, 19.783], [10.226, 4.333, 18.497], [5.186, 6.663, 21.904], [10.423, 0.206, 20.191], [5.184, 2.674, 23.483], [8.686, 4.143, 22.095], [8.692, 1.415, 21.9], [10.436, 5.26, 22.388], [1.689, 6.662, 21.904], [6.936, 0.008, 22.387], [3.451, 0.153, 20.243], [3.436, 3.827, 23.915], [0.902, 1.48, 15.827], [6.935, 5.26, 22.387], [3.436, 0.009, 22.393], [0.129, 2.747, 19.713], [1.7, 0.22, 18.294], [8.603, 5.763, 18.032], [3.404, 5.483, 20.309], [3.37, 7.958, 19.994], [1.689, 9.388, 22.096], [8.688, 7.926, 23.484], [4.479, 0.658, 17.982], [3.436, 6.635, 23.86], [10.437, 1.385, 23.859], [5.184, 4.141, 22.093], [7.464, 9.676, 14.453], [6.937, 9.076, 23.913], [5.456, 7.983, 15.514], [1.671, 5.23, 18.384], [7.001, 5.642, 14.108], [8.683, 8.555, 18.296], [6.611, 7.594, 13.974], [1.54, 0.154, 12.424], [10.041, 4.098, 16.528], [0.039, 9.346, 18.43], [7.572, 8.236, 12.303], [3.517, 2.556, 15.442], [6.928, 9.174, 16.928], [10.086, 8.034, 14.232], [1.284, 3.846, 14.701], [5.382, 3.109, 18.656], [9.4, 0.845, 17.76], [1.681, 8.087, 18.077], [3.249, 7.697, 15.044], [5.155, 3.956, 14.582], [10.156, 5.696, 14.515], [6.943, 4.248, 16.353], [9.832, 10.11, 13.23], [10.476, 7.998, 19.989], [10.275, 9.599, 16.218], [10.314, 5.526, 20.201], [6.974, 0.734, 20.001]]}, "structure_after_r2SCAN": {"cell_angstrom": [10.5, 10.5, 29.0], "elements": "O O O O O O O O O Si O O Si Si O Si Si Si O O O O O O O Si O O O O O Si O O O O O O O O O O Si Si Si O Si O O O Si O O O Si Si O O Si Si Si O Si O Si Si O O Si O Si Si O Hf O O Hf Hf Hf O O Hf Hf O O O O Hf O O O O Hf Hf Hf Hf Hf O O O O Hf Hf O O O Hf O Hf O O O Hf Hf O O Hf O O Hf O Hf O O O Hf Hf O O O O O O Hf O O O O O O O O O O Zr La O Zr O O La La La O O O La La O O O O O O O", "tags": "011011101101010001010010001001110010000111001101111111010001000001001111211122121221111211221111112221122222122211212222221212211111221222121111111111111111111111111", "positions_angstrom": [[2.528, 2.356, 7.623], [3.062, 8.471, 10.652], [9.322, 0.558, 10.344], [9.384, 2.866, 5.35], [0.335, 2.245, 12.728], [0.69, 4.544, 11.527], [7.772, 1.115, 12.428], [5.701, 1.542, 8.008], [4.449, 1.895, 10.317], [1.814, 8.06, 9.75], [9.777, 0.232, 5.62], [1.029, 6.874, 10.502], [1.121, 2.605, 8.397], [8.274, 1.654, 10.999], [4.651, 5.591, 5.08], [5.046, 5.304, 8.234], [5.757, 1.38, 6.395], [9.841, 9.744, 9.607], [10.267, 6.33, 7.435], [2.063, 2.47, 17.782], [6.161, 8.542, 7.738], [0.676, 4.146, 8.24], [2.784, 1.92, 12.392], [8.3, 8.687, 6.068], [2.06, 7.514, 8.221], [2.782, 2.344, 6.004], [4.226, 10.385, 12.029], [6.246, 7.569, 5.295], [6.214, 5.723, 7.203], [9.238, 8.462, 10.289], [0.961, 9.498, 9.801], [10.407, 5.802, 10.902], [2.756, 3.814, 5.316], [6.211, 10.37, 5.921], [7.045, 2.001, 10.058], [10.495, 1.789, 7.555], [9.468, 9.701, 8.074], [2.093, 6.323, 5.911], [4.251, 1.66, 5.782], [5.527, 8.929, 10.249], [1.065, 2.307, 10.011], [7.236, 7.013, 9.811], [6.706, 8.83, 6.241], [8.045, 3.649, 5.936], [4.435, 8.882, 11.456], [7.992, 7.27, 15.466], [3.29, 5.213, 5.899], [5.35, 2.343, 12.8], [9.166, 3.002, 10.963], [4.804, 6.647, 9.103], [4.268, 1.575, 11.925], [5.511, 4.001, 9.084], [4.709, 7.857, 12.67], [9.265, 6.484, 11.829], [1.117, 7.121, 6.95], [9.8, 0.596, 16.026], [1.428, 1.684, 5.355], [7.371, 4.934, 5.108], [9.78, 4.975, 8.202], [0.251, 2.978, 11.32], [6.162, 5.963, 5.597], [6.855, 2.518, 5.96], [9.676, 9.382, 6.503], [8.59, 4.231, 7.376], [10.389, 1.69, 5.924], [5.957, 7.805, 9.178], [3.717, 4.89, 7.429], [0.492, 8.458, 6.258], [8.279, 0.191, 13.671], [9.424, 5.361, 9.691], [5.647, 2.395, 9.377], [8.213, 7.491, 11.018], [3.141, 8.852, 23.671], [1.498, 1.395, 19.551], [3.154, 2.559, 20.006], [1.57, 8.589, 13.466], [1.392, 2.451, 23.241], [1.393, 7.7, 23.238], [2.616, 1.005, 16.416], [6.644, 6.411, 23.607], [2.957, 5.184, 14.62], [3.141, 5.036, 22.14], [4.892, 7.699, 23.239], [8.033, 3.063, 18.723], [6.635, 5.3, 19.932], [2.906, 9.509, 16.111], [6.606, 7.83, 19.888], [10.146, -0.214, 22.14], [4.837, 8.182, 17.985], [4.734, 5.399, 17.996], [10.14, 3.602, 23.664], [4.891, 9.166, 21.851], [3.1, 9.123, 18.237], [4.776, 1.254, 19.513], [4.926, 6.812, 19.553], [1.364, 6.577, 19.515], [6.533, 4.292, 18.11], [8.67, 1.123, 14.979], [10.143, 6.412, 23.607], [3.143, 1.162, 23.613], [1.393, 3.915, 21.849], [3.24, 3.992, 18.546], [8.309, 5.279, 15.512], [8.394, 9.17, 21.847], [1.394, 1.189, 21.659], [8.395, 6.441, 21.653], [8.392, 2.449, 23.234], [10.143, 8.854, 23.665], [8.575, 1.319, 19.486], [6.639, 3.6, 23.66], [4.889, 1.187, 21.653], [6.643, 1.16, 23.604], [8.304, 6.879, 19.547], [9.928, 4.12, 18.293], [4.892, 6.438, 21.655], [10.145, 0.0, 19.959], [4.89, 2.45, 23.234], [8.392, 3.919, 21.846], [8.398, 1.19, 21.651], [10.142, 5.035, 22.139], [1.395, 6.437, 21.655], [6.642, -0.216, 22.138], [3.17, -0.054, 19.996], [3.142, 3.603, 23.666], [0.71, 1.307, 15.62], [6.641, 5.036, 22.138], [3.142, -0.215, 22.144], [-0.148, 2.544, 19.504], [1.441, 0.015, 18.062], [8.337, 5.577, 17.807], [3.122, 5.272, 20.06], [3.072, 7.748, 19.778], [1.395, 9.164, 21.847], [8.394, 7.702, 23.235], [4.26, 0.42, 17.749], [3.142, 6.41, 23.61], [10.142, 1.161, 23.61], [4.89, 3.917, 21.844], [7.251, 9.613, 14.331], [6.643, 8.852, 23.664], [5.305, 7.878, 15.357], [1.382, 5.007, 18.147], [6.867, 5.532, 13.924], [8.408, 8.393, 18.086], [6.515, 7.504, 13.864], [1.4, 0.096, 12.378], [9.761, 3.867, 16.334], [-0.236, 9.16, 18.222], [7.486, 8.186, 12.22], [3.35, 2.402, 15.302], [6.623, 9.116, 16.817], [9.953, 7.931, 14.133], [1.089, 3.751, 14.66], [5.121, 2.898, 18.43], [9.169, 0.691, 17.571], [1.396, 7.879, 17.854], [3.122, 7.551, 14.798], [4.962, 3.857, 14.431], [10.009, 5.602, 14.441], [6.717, 4.087, 16.139], [9.663, 10.023, 13.133], [10.196, 7.795, 19.765], [10.05, 9.473, 16.043], [10.026, 5.323, 19.97], [6.693, 0.525, 19.734]]}, "run_times": ["melt and quench of 2 cells with the learned potential PET-MAD, 64 runs (165 atoms): 2,070 to 5,464 s each on 4 vCPUs (AMD EPYC, Intel Xeon).", "r²SCAN relaxation, 128 runs (165 atoms): 116 to 907 s each on 16 vCPUs (AMD EPYC, Intel Xeon).", "HSE06 single point, 4 runs (165 atoms): 551 to 879 s each on 16 vCPUs (AMD EPYC, Intel Xeon)."]}